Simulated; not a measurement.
{"formula": "SrBi4Fe5O15", "space_group": "P1", "property": "Bader charges", "method": {"name": "r²SCAN+U (U = 2.5 eV on Fe), with Bader's analysis of the density", "program": "our DFT code", "known_error": "In our tests on over 100 crystals, our DFT code's and VASP's mean charges of an element differed by 0.01 e in the median, and by about 0.3 e at most, in perchlorates, where our DFT code's match a calculation with all the electrons."}, "notes": ["Sites are numbered by element in the order of the structure's list, and are given only where an element's atoms differ by 0.05 e or more.", "A Bader charge is not an oxidation state: in a salt it's usually smaller, and in an alloy it also counts how the atoms share the space.", "Our own script averages the atoms' charges, and gives any maximum of the density on a bond between two like atoms of a non-metal or metalloid to those atoms.", "The values leave out spin–orbit coupling.", "The remaining notes are on the crystal's structure and ground state.", "In our tests on oxides, the gap in r²SCAN with a U missed measured ones by 0.5 eV on average, and was about as often too wide as too narrow.", "r²SCAN+U can choose the wrong magnetic order, or give one to a crystal that really has none."], "caution": "The crystal's structure or ground state is in some doubt; see the notes after the results.", "structure": {"cell": {"a": 5.346, "b": 7.036, "c": 9.986, "alpha": 113.95, "beta": 102.93, "gamma": 91.6}, "sites": [["Sr", "1a", 0.0057, -0.0076, 0.0233], ["Bi", "1a", 0.2543, 0.798, 0.4465], ["Bi", "1a", 0.452, 0.5977, 0.8583], ["Bi", "1a", 0.6413, 0.3804, 0.2525], ["Bi", "1a", 0.8501, 0.1722, 0.646], ["Fe", "1a", 0.181, 0.287, 0.4118], ["Fe", "1a", 0.3929, 0.0927, 0.8195], ["Fe", "1a", 0.5696, 0.9025, 0.2094], ["Fe", "1a", 0.7805, 0.6878, 0.6175], ["Fe", "1a", 0.9852, 0.4941, 1.0217], ["O", "1a", 0.0187, 0.3988, 0.1704], ["O", "1a", 0.0593, 0.9148, 0.6669], ["O", "1a", 0.1462, 0.302, 0.87], ["O", "1a", 0.2263, 0.1839, 0.5588], ["O", "1a", 0.2712, 0.7133, 0.0786], ["O", "1a", 0.3691, 0.123, 0.2647], ["O", "1a", 0.4468, 0.5268, 0.4688], ["O", "1a", 0.4744, -0.0159, 0.9614], ["O", "1a", 0.5606, 0.9238, 0.6603], ["O", "1a", 0.6236, 0.8388, 0.3798], ["O", "1a", 0.657, 0.3255, 0.8697], ["O", "1a", 0.7485, 0.7151, 0.0731], ["O", "1a", 0.8219, 0.636, 0.7882], ["O", "1a", 0.8452, 0.1138, 0.2631], ["O", "1a", 0.9403, 0.5027, 0.4647]], "relaxed_in": "r²SCAN+U (U = 2.5 eV on Fe)", "starting_structure": "a calculated one from the Materials Project"}, "values": {"mean_charges_e": {"Sr": 1.64, "Bi": 1.93, "Fe": 1.87, "O": -1.25}, "charges_of_unlike_sites_e": {"Fe1": 1.87, "Fe2": 1.84, "Fe3": 1.92, "Fe4": 1.86, "Fe5": 1.87, "O1": -1.26, "O2": -1.27, "O3": -1.27, "O4": -1.26, "O5": -1.19, "O6": -1.22, "O7": -1.27, "O8": -1.3, "O9": -1.26, "O10": -1.23, "O11": -1.26, "O12": -1.2, "O13": -1.28, "O14": -1.21, "O15": -1.26}, "mean_basin_volumes_Å3": {"Sr": 16.2, "Bi": 19.1, "Fe": 8.2, "O": 13.2}}, "ground_state": {"method": "r²SCAN+U", "program": "our DFT code", "energy_above_hull_meV_per_atom": 37, "magnetic_order": "ferrimagnetic"}, "notes_on_the_results": {"notes": ["The remaining notes are on the crystal's structure and ground state.", "The crystal's relaxation moved far from the starting structure."]}, "run_times": {"this_property": ["Our DFT code, r²SCAN+U single point with Bader charges (25 atoms, 144 k-points, spin-polarised): 2.7 min on 16 vCPUs (AMD EPYC)."]}}